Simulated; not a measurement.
{"formula": "BaSrCaMgSi2O8", "space_group": "P3m1", "property": "phonon spectrum", "method": {"name": "harmonic phonons by finite displacements in r²SCAN", "program": "Our DFT code for the forces and phonopy 4.13 for the interpolation, with our own scripts for the force constants and sums", "known_error": "In our tests of r²SCAN, 11 of 136 crystals with a measured structure had an imaginary mode, and in 7 crystals whose lowest mode was at 20i to 73i cm⁻¹, VASP's lay within 9 cm⁻¹ of it."}, "notes": ["The force constants are from frozen waves at 4 distinct wavevectors, on a superlattice that is at least 10 Å across.", "The LO–TO splitting is from Born charges and ε∞ found by perturbation theory in our DFT code with r²SCAN.", "The optical frequencies at Γ are without the shift of the longitudinal modes.", "The zone's boundary is listed only where a wave doubles the cell.", "The dispersion's lines are in the reciprocal axes of the conventional cell, and run from Γ up to the wave that doubles the primitive cell. A point with * is interpolated, which is least sure for the lowest branches, and can make a real mode imaginary. At ζ = 0 the longitudinal modes have their shift for that direction.", "A negative frequency is an imaginary one.", "The remaining notes are on the crystal's structure and ground state.", "The gap in r²SCAN is typically 20 to 30% too narrow, by our tests."], "caution": "Some of these results are doubtful; see the notes after them.", "structure": {"cell": {"a": 5.463, "c": 6.908}, "sites": [["Ba", "1a", 0, 0, 0], ["Sr", "1b", "1/3", "2/3", 0.3441], ["Ca", "1c", "2/3", "1/3", 0.6645], ["Mg", "1a", 0, 0, 0.5009], ["Si", "1b", "1/3", "2/3", 0.7739], ["Si", "1c", "2/3", "1/3", 0.2262], ["O", "1b", "1/3", "2/3", 0.0046], ["O", "1c", "2/3", "1/3", 0.9923], ["O", "3d", 0.1747, 0.8253, 0.6783], ["O", "3d", 0.8247, 0.1753, 0.3231]], "relaxed_in": "r²SCAN", "starting_structure": "a calculated one from the Materials Project"}, "values": {"has_imaginary_modes": true, "most_imaginary_frequency_cm-1": -136, "most_imaginary_at": "Γ", "highest_frequency_cm-1": 1088, "optical_frequencies_at_gamma_cm-1": [-136, 66, 66, 86, 86, 124, 124, 148, 148, 152, 157, 172, 189, 189, 224, 224, 224, 304, 338, 338, 373, 373, 376, 389, 389, 505, 505, 511, 511, 514, 566, 880, 880, 881, 894, 902, 902, 978, 1031], "highest_longitudinal_frequency_at_gamma_cm-1": 1087, "frequencies_at_zone_boundary_cm-1": {"A": [-135, 37, 37, 69, 69, 91, 91, 127, 127, 136, 142, 142, 157, 165, 165, 179, 211, 218, 240, 240, 328, 347, 347, 371, 371, 384, 384, 415, 499, 499, 517, 517, 529, 572, 879, 879, 886, 902, 903, 903, 1002, 1088], "L": [-70, 39, 82, 105, 114, 119, 124, 148, 160, 163, 171, 174, 188, 192, 211, 215, 235, 240, 246, 270, 286, 333, 336, 343, 348, 378, 388, 436, 496, 503, 513, 514, 530, 550, 874, 879, 885, 903, 923, 951, 991, 1037], "M": [-64, 55, 83, 87, 90, 111, 124, 135, 137, 147, 154, 158, 180, 187, 220, 237, 241, 248, 253, 272, 274, 323, 336, 341, 344, 382, 402, 408, 487, 524, 526, 527, 534, 559, 871, 880, 883, 902, 914, 961, 996, 1018]}, "dispersion_cm-1": {"(ζ, 0, 0)": {"ζ = 0": [-136, 0, 0, 0, 66, 74, 86, 119, 124, 128, 148, 152, 157, 172, 189, 189, 215, 224, 224, 233, 304, 338, 356, 373, 376, 389, 389, 421, 505, 509, 511, 514, 530, 566, 880, 880, 881, 894, 902, 978, 979, 1031], "ζ = 1/4*": [-97, 48, 63, 75, 81, 97, 105, 119, 132, 148, 152, 167, 175, 176, 195, 209, 222, 231, 233, 241, 286, 338, 350, 361, 371, 387, 390, 407, 492, 516, 522, 523, 533, 562, 874, 879, 884, 902, 902, 968, 990, 1025], "ζ = 1/2": [-64, 55, 83, 87, 90, 111, 124, 135, 137, 147, 154, 158, 180, 187, 220, 237, 241, 248, 253, 272, 274, 323, 336, 341, 344, 382, 402, 408, 487, 524, 526, 527, 534, 559, 871, 880, 883, 902, 914, 961, 996, 1018]}, "(ζ, ζ, 0)": {"ζ = 0": [-136, 0, 0, 0, 66, 74, 86, 119, 124, 128, 148, 152, 157, 172, 189, 189, 215, 224, 224, 233, 304, 338, 356, 373, 376, 389, 389, 421, 505, 509, 511, 514, 530, 566, 880, 880, 881, 894, 902, 978, 979, 1031], "ζ = 1/3*": [28, 65, 75, 85, 118, 126, 127, 133, 134, 139, 148, 181, 194, 215, 228, 236, 237, 240, 243, 247, 269, 302, 342, 352, 367, 375, 379, 417, 501, 517, 520, 523, 544, 556, 871, 881, 895, 898, 911, 958, 994, 1016], "ζ = 1/2": [-64, 55, 83, 87, 90, 111, 124, 135, 137, 147, 154, 158, 180, 187, 220, 237, 241, 248, 253, 272, 274, 323, 336, 341, 344, 382, 402, 408, 487, 524, 526, 527, 534, 559, 871, 880, 883, 902, 914, 961, 996, 1018]}, "(0, 0, ζ)": {"ζ = 0": [-136, 0, 0, 0, 66, 66, 86, 86, 124, 124, 148, 148, 154, 157, 172, 189, 189, 224, 224, 281, 305, 338, 338, 373, 373, 389, 389, 445, 505, 505, 511, 511, 546, 570, 880, 880, 881, 897, 902, 902, 1003, 1087], "ζ = 1/4*": [-136, 38, 38, 62, 62, 84, 84, 89, 128, 128, 146, 146, 157, 163, 176, 176, 193, 233, 233, 250, 321, 342, 342, 372, 372, 387, 387, 431, 501, 501, 514, 514, 537, 571, 879, 879, 883, 900, 902, 902, 1003, 1087], "ζ = 1/2": [-135, 37, 37, 69, 69, 91, 91, 127, 127, 136, 142, 142, 157, 165, 165, 179, 211, 218, 240, 240, 328, 347, 347, 371, 371, 384, 384, 415, 499, 499, 517, 517, 529, 572, 879, 879, 886, 902, 903, 903, 1002, 1088]}}, "density_of_states": {"bin_width_cm-1": 100, "percent_of_modes": [9, 24, 15, 15, 5, 12, 0, 0, 8, 8, 2], "percent_imaginary": 2.2}, "mean_frequency_cm-1": null, "zero_point_energy_meV_per_atom": null, "vibrational_entropy_J_per_K_mol_atoms": null, "isochoric_heat_capacity_J_per_K_mol_atoms": null}, "ground_state": {"method": "r²SCAN", "program": "our DFT code", "energy_above_hull_meV_per_atom": 14, "magnetic_order": "none"}, "notes_on_the_results": {"notes": ["There are imaginary modes at 4 of the 4 wavevectors that were calculated. The lowest calculated mode is 136i cm⁻¹ at Γ. It has 100% of its kinetic energy on O, and moves the atoms mostly perpendicular to c. O moves furthest. So the crystal would distort at 0 K, unless zero-point motion prevents it. Heat can make such a structure stable, which harmonic phonons can't show.", "The sums over the modes don't count as values, since they need every mode to be real. With every imaginary mode, which is 2.2% of all, taken as a real one of the same size, the sums over the zone give a mean frequency of 394 cm⁻¹, a zero-point energy of 73.2 meV per atom, and at 298 K an entropy of 20.9 and a heat capacity of 18.3 J/(K·mol of atoms). The lowest gap in the spectrum runs from 445 to 487 cm⁻¹."]}, "run_times": {"this_property": ["Our DFT code, r²SCAN single point, 25 runs (14 atoms, 72 k-points): 15 to 20 s each on 4 vCPUs (AMD EPYC), summing to 7.2 min.", "Our DFT code, r²SCAN single point, 64 runs (28 atoms, 36 k-points): 6 to 15 s each on 16 vCPUs, summing to 12 min.", "Our DFT code, r²SCAN DFPT permittivity and Born charges with their ground state (14 atoms, 72 k-points, further k-points of its own for the field's response): 13 s on 16 vCPUs (AMD EPYC).", "phonopy, phonon spectrum and thermal properties from given force constants (14 atoms): 9 s on 4 vCPUs (Intel Xeon).", "phonopy, phonon density of states from given force constants (14 atoms): 4 s on 4 vCPUs (Intel Xeon).", "phonopy, phonon dispersion from given force constants (14 atoms): 2 s on 4 vCPUs (Intel Xeon).", "Together these used 3.7 vCPU-hours."]}}